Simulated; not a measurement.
{"formula": "Na5TaO5", "space_group": "C2/c", "property": "electronic permittivity and Born charges", "method": {"name": "HSE06 perturbation theory, with the ions held, on the structure from r²SCAN", "program": "our DFT code", "known_error": "In our tests of HSE06 on 19 crystals without moments, the electronic permittivity was typically 2% from the measured one, and at worst 35% too low."}, "notes": ["The indices and the reflectance, at normal incidence, hold well below the gap and above the vibrations, and the polarisability is by Clausius and Mossotti's relation. A single permittivity is a mean over directions, and the single index and the reflectance follow from the mean electronic permittivity. The principal indices are listed lowest first, and the birefringence is their spread.", "Tensors have x along a and y in the plane of a and b, and a Born tensor is that of the atom at its site's listed position, with a row for each direction of the field. An element's sites are numbered in the structure's order.", "The structure's stability wasn't tested in HSE06.", "The values leave out spin–orbit coupling.", "The remaining notes are on the crystal's structure and ground state.", "In a wide-gap oxide of Ti, V, Nb, Ta, Mo or W, the gap in r²SCAN is typically 0 to 15% below the measured edge of absorption, by our tests."], "structure": {"cell": {"a": 6.264, "b": 10.199, "c": 9.984, "beta": 106.72}, "sites": [["Na", "4e", 0, 0.1699, 0.25], ["Na", "8f", 0.166, 0.3413, 0.0786], ["Na", "8f", 0.1705, 0.1147, 0.5492], ["Ta", "4e", 0, 0.5922, 0.25], ["O", "4e", 0, 0.4067, 0.25], ["O", "8f", 0.1318, 0.3286, 0.6182], ["O", "8f", 0.2033, 0.1068, 0.1047]], "relaxed_in": "r²SCAN", "starting_structure": "a calculated one from the Materials Project"}, "values": {"electronic_permittivity": 2.64, "refractive_index": 1.63, "principal_refractive_indices": [1.594, 1.62, 1.663], "birefringence": 0.07, "reflectance_below_the_gap": 0.057, "electronic_polarisability_Å3_per_formula_unit": 12.9, "electronic_permittivity_tensor": [[2.68, 0, 0.07], [0, 2.54, 0], [0.07, 0, 2.71]], "born_charges_e": [{"site": "Na1", "mean": 1.01, "tensor": [[1.25, 0, -0.02], [0, 0.98, 0], [-0.04, 0, 0.8]]}, {"site": "Na2", "mean": 1.01, "tensor": [[0.87, -0.16, -0.06], [-0.18, 1.07, 0], [-0.04, -0.07, 1.1]]}, {"site": "Na3", "mean": 1.07, "tensor": [[1.09, -0.13, 0.06], [-0.13, 1.05, -0.09], [0.07, -0.04, 1.07]]}, {"site": "Ta", "mean": 4.21, "tensor": [[4.65, 0, 0.77], [0, 3.12, 0], [0.74, 0, 4.88]]}, {"site": "O1", "mean": -1.72, "tensor": [[-1.09, 0, -0.14], [0, -2.91, 0], [-0.13, 0, -1.17]]}, {"site": "O2", "mean": -1.85, "tensor": [[-2.04, 0.52, 0.61], [0.53, -1.38, -0.45], [0.63, -0.58, -2.14]]}, {"site": "O3", "mean": -1.98, "tensor": [[-2.32, 0.12, -0.92], [0.1, -1.34, 0.05], [-0.94, 0.13, -2.28]]}]}, "ground_state": {"method": "r²SCAN", "program": "our DFT code", "energy_above_hull_meV_per_atom": 0, "magnetic_order": "none"}, "notes_on_the_results": {"notes": ["The remaining notes are on the crystal's structure and ground state.", "An estimate puts this formula's other structure higher. It rests on a stored DFT result in ABINIT's r²SCAN, shifted by a fit to the scale of our DFT code's r²SCAN. Only the shift depends on a structure that a learned potential relaxed."]}, "run_times": {"this_property": ["Our DFT code, HSE06 single point (22 atoms, 12 k-points): 17 s on 16 vCPUs (AMD EPYC).", "Our DFT code, HSE06 DFPT permittivity and Born charges with their ground state (22 atoms, 12 k-points, further k-points of its own for the field's response): 75 s on 16 vCPUs (AMD EPYC).", "Together these used 25 vCPU-minutes."]}}